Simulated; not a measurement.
{"formula": "SbO2", "space_group": "C2/c", "property": "point defect", "of": {"defect": "O vacancy", "site": ["O", "8f", 0.1924, 0.4483, 0.6761]}, "method": {"name": "HSE06 supercell at one k-point, with the atoms held where r²SCAN left them after a search in PBEsol, and corrected for its size", "program": "VASP 6.6.1, with our DFT code for the band gap and the permittivities, and pydefect 0.10.1 for the correction", "known_error": "Seven anion vacancies' levels were 0.5 eV from measured ones on average."}, "notes": ["The remaining notes are on the crystal's structure and ground state.", "The gap in r²SCAN is typically 20 to 30% too narrow, by our tests."], "caution": "Some of these results are doubtful; see the notes after them.", "structure": {"cell": {"a": 12.127, "b": 4.864, "c": 5.406, "beta": 104.21}, "sites": [["Sb", "4c", 0.25, 0.25, 0], ["Sb", "4e", 0, 0.2124, 0.25], ["O", "8f", 0.0938, 0.0876, 0.9657], ["O", "8f", 0.1924, 0.4483, 0.6761]], "relaxed_in": "r²SCAN", "starting_structure": "a measured one from the Crystallography Open Database"}, "values": {"host_band_gap_eV": 3.51, "stable_charges": [2, 0, -1, -2], "transition_levels": [{"charges": "+2/0", "above_valence_band_eV": 1.73, "below_conduction_band_eV": 1.78}, {"charges": "0/-1", "above_valence_band_eV": 2.45, "below_conduction_band_eV": 1.06}, {"charges": "-1/-2", "above_valence_band_eV": 2.49, "below_conduction_band_eV": 1.02}]}, "ground_state": {"method": "r²SCAN", "program": "our DFT code", "energy_above_hull_meV_per_atom": 0, "magnetic_order": "none"}, "notes_on_the_results": {"notes": ["Charges from +2 to −2 were calculated, in a supercell of 72 atoms whose images lie 10.2 Å apart. There, at one mean-value k-point, away from Γ, VASP relaxed 16 defect structures with PBEsol, and then, with r²SCAN, the best at each charge that the defect held. A relaxation stops, often at its first step in the second functional, once it is predicted to gain under 4 meV more in the first or 8 meV in the second, and that gain is counted. One that runs out of steps may have up to 50 meV left. The size correction (after Kumagai and Oba) uses a static permittivity of 12 to 31 by axis. Of two sites it is on the one that is lowest at a charge of 0, by 0.36 eV in PBEsol. Its other charges were started only there, and on another site its levels may differ.", "VASP then ran HSE06 on five of the defect's structures and on the perfect cell, with the atoms held. Those are the states that were stable in r²SCAN or might become so, and the hybrid hasn't tested any other charge. The valence-band top is the perfect cell's highest level, moved by r²SCAN's step from its k-point to the true top, and the gap of 3.5 eV is HSE06's by our DFT code. These values leave out spin–orbit coupling, which hardly changes the ground state's gap.", "As the Fermi level rises through the gap, the defect's charge goes from +2 to 0, then −1, then −2. (+2/0) lies 1.73 eV above the valence-band top and 1.78 eV below the conduction-band bottom. It takes more than one electron at once (negative U), and there the charge +1 lies 0.21 eV higher. (0/−1) lies 2.45 eV above the valence-band top and 1.06 eV below the conduction-band bottom. (−1/−2) lies 2.49 eV above the valence-band top and 1.02 eV below the conduction-band bottom.", "Counting from the valence-band top, the study from r²SCAN's energies, in the same gap, has (+2/0) at 1.60 eV; (0/−1) at 2.49 eV; (−1/−2) at 2.62 eV.", "At a charge of 0, its 2 nearest Sb (at first 1.97 Å away) move about 0.1 Å inwards. At a charge of −1, with one unpaired electron and 49% of the atoms' spin on two Sb and one O, its 2 nearest Sb (at first 1.97 Å away) move about 0.1 Å inwards. At a charge of −2, its 2 nearest Sb (at first 1.97 Å away) move about 0.1 Å inwards. At a charge of +2, its 2 nearest Sb (at first 1.97 Å away) move about 0.3 Å outwards.", "The charge −1 is stable by only 0.02 eV, which is within this method's error, so it may not be stable at all. HSE06 often makes so wide a gap too narrow, by a few tenths of an eV or, in the widest, by over 2 eV, so levels may lie further from one edge or both than is given, and one just inside the true gap may be missed."]}, "run_times": {"this_property": ["Our DFT code, r²SCAN single point (12 atoms, 60 k-points): 4 s on 4 vCPUs (AMD EPYC).", "Our DFT code, HSE06 single point with band energies (12 atoms, 60 k-points, bands at 3 k-points): 2.5 min on 16 vCPUs (Intel Xeon).", "Our DFT code, r²SCAN single point with band energies (12 atoms, 120 k-points, bands at 4 k-points): 8 s on 4 vCPUs (AMD EPYC).", "Our DFT code, r²SCAN DFPT Γ-point phonons, permittivity and Born charges with their ground state (12 atoms, 100 k-points, further k-points of its own for the field's response): 26 s on 16 vCPUs (AMD EPYC).", "pydefect, finite-size charge corrections, 20 runs: 1 to 2 s each on 4 vCPUs, summing to 33 s.", "Its runs, timed or not, include those on the perfect crystal, and the semilocal search for the defect's structures."]}}